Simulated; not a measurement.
{"formula": "NiGeO3", "space_group": "Pmma", "property": "surface energy and band edges", "of": {"face": "(0 0 1)", "termination": "O, with Ge at 1.04 Å and 2 O at 2.11 Å beneath it as cut"}, "method": {"name": "r²SCAN+U (U = 2.4 eV on Ni) on a slab, with HSE06 for the band edges that are marked so", "program": "dft", "known_error": "Magnets with a gap are untested, and on ten faces of other crystals ionisation energies were on average 0.8 eV too low in r²SCAN and 0.4 eV off in HSE06, and up to 1.7 and 1.1 too low. No slab in those tests had a U."}, "notes": ["The slab was started in the crystal's magnetic order, and no other was tried at the face.", "The band edges are the crystal's own, and leave out the face's states in the gap.", "The moments are sizes, for each element's outermost atoms, however deep those lie. Each is within a sphere whose radius is about 0.4 of its atom's shortest bond, so a change in that bond at the face changes the value by that alone.", "The cut isn't flat, but goes round some atoms.", "The cut breaks 17.1 Ni–O (2.44 Å) bonds per nm², for the two new faces together.", "With a U, the d or f electrons at a face may have several states, and no other was sought.", "The slab is bare and stoichiometric. A learned potential (PET-OMat) chose its cut and starting positions, from which r²SCAN+U relaxed it, with its middle held. A reconstruction may have been missed.", "The remaining notes are on the crystal's structure and ground state.", "In our tests on oxides of divalent Mn or Ni, the gap in r²SCAN with a U was mostly too narrow, by up to 1.8 eV.", "r²SCAN+U can choose the wrong magnetic order, or give one to a crystal that really has none."], "caution": "Some of these results are doubtful; see the notes after them.", "structure": {"cell": {"a": 7.802, "b": 3.007, "c": 4.713}, "sites": [["Ni", "2a", 0, 0, 0], ["Ge", "2f", 0.25, 0.5, 0.4694], ["O", "2e", 0.25, 0, 0.6889], ["O", "4j", 0.0751, 0.5, 0.2424]], "relaxed_in": "r²SCAN+U (U = 2.4 eV on Ni)", "starting_structure": "a calculated one from the Open Quantum Materials Database", "slab": {"atoms": 100, "thickness_A": 23.6, "surface_cell": {"a": 6.01, "b": 7.8, "gamma": 90.0}}}, "values": {"surface_energy_J_per_m2": null, "ionisation_energy_eV": 7.58, "electron_affinity_eV": 5.79, "ionisation_energy_hse06_eV": 8.33, "electron_affinity_hse06_eV": 5.46, "gap_at_face_eV": 1.62, "filled_surface_states_above_valence_top_eV": 0.17, "tensile_surface_stress_averaged_over_directions_N_per_m": 0.3, "outer_atoms_move_out_from_slab_middle_A": {"O": -0.09}, "moment_within_spheres_of_topmost_atoms_μB": {"Ni": 1.68}, "their_moment_within_spheres_in_the_crystal_μB": {"Ni": 1.69}}, "ground_state": {"method": "r²SCAN+U", "program": "dft", "energy_above_hull_meV_per_atom": 118, "magnetic_order": "antiferromagnetic"}, "notes_on_the_results": {"notes": ["Relaxed in a learned potential, the crystal would itself distort in this face's cell. That may have lowered the surface energy by up to 0.06 J/m², so it isn't given as a value. The slab's free planes may have distorted too, so its other values are less sure.", "The remaining notes are on the crystal's structure and ground state.", "Another structure of this formula, one built by analogy with a form of MnGeO₃, in space group R-3, lies 92 meV per atom below the crystal."]}, "run_times": {"this_property": ["The learned potential PET-OMat, first guess at the structure, which DFT may not use (20 atoms): 15 s on 4 vCPUs (AMD EPYC).", "The learned potential PET-OMat, screening and relaxations of candidate slabs, 3 runs: from 3.4 min (at most 96 atoms, 1 face) to 13 min (at most 200 atoms, 5 faces) on 16 vCPUs (AMD EPYC), summing to 21 min.", "r²SCAN+U relaxation in a fixed cell, 4 runs (spin-polarised, cell with vacuum): from 44 s (60 atoms, 9 k-points, 5 steps) to 2.7 min (120 atoms, 6 k-points, 8 steps) on 16 vCPUs, summing to 6.4 min.", "r²SCAN+U single point, 6 runs (spin-polarised, cell with vacuum): from 16 s (60 atoms, 4 k-points) to 1.8 min (120 atoms, 8 k-points) on 16 vCPUs, summing to 5.3 min.", "r²SCAN+U single point, 2 runs (20 atoms, spin-polarised): 17 s (64 k-points) and 24 s (72 k-points) on 4 vCPUs (AMD EPYC).", "r²SCAN+U single point with band energies, 2 runs (spin-polarised, cell with vacuum): 1.7 min (100 atoms, 12 k-points, bands at 16 k-points) and 5.5 min (120 atoms, 8 k-points, bands at 14 k-points) on 16 vCPUs.", "r²SCAN+U single point with band energies (20 atoms, 45 k-points, bands at 1 k-point, spin-polarised): 14 s on 4 vCPUs (AMD EPYC).", "HSE06 single point with band energies (20 atoms, 45 k-points, bands at 1 k-point, spin-polarised): 32 s on 16 vCPUs (Intel Xeon).", "HSE06 single point, 2 runs (spin-polarised, cell with vacuum): 3.5 min (80 atoms, 2 k-points) and 7.0 min (60 atoms, 4 k-points) on 16 vCPUs.", "Together these used 14 vCPU-hours.", "These runs were for 2 cuts of its faces together."]}}